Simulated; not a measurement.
{"material": "amorphous SiO₂/largely crystalline HfO₂ with an oxide layer of 75% Be and 25% Ti", "family": "dipole layers between amorphous silica and largely crystalline hafnia", "design": {"dopant": "Ti", "codopant": "Be", "share": 75}, "added_cations_1e14_per_cm2": {"Be": 5.44, "Ti": 1.81}, "method": "Learned potentials made this structure. NEP89 quenched the two films, and PET-MAD relaxed them, and then, with every mass set to 25 u, melted the middle of the stack at 5000 K, held it at 3200 K for 4.5 ps, cooled it to 1400 K in 9 ps and then to 100 K, and relaxed it. r²SCAN at 500 eV (PAW, Γ point, dipole correction) then relaxed it for up to 12 steps, towards 0.12 eV/Å. Atoms tagged 0 stayed where the potentials put them, and those tagged 2 moved as one body. The undoped stacks' and crystalline oxides' values were calculated beforehand in the DFT code, with the same PAW files. A threshold shift is the vacuum step of a blank, which is the same stack with a layer of HfO₂, less this stack's.", "check_against_measurements": "This method missed its check: for six elements, differences between mean shifts were 0.32 V off, where 0.25 was allowed and predicting no change gives 0.44. That supports a large change's direction, and not its size. The other quantities are unchecked. No measured shift was compared for Be. Measured with Ti alone, in other stacks: about +0.25 V for 1 nm of its oxide (Maeng et al., Applied Physics Letters 96, 082905, 2010).", "limits": "There is no silicon channel, gate metal or fixed charge, and the layer was put at the interface by hand. The potentials have no explicit long-range electrostatics. PET-MAD's energies favour large dipoles more than r²SCAN's do, so it probably exaggerates differences between layers. The slab's free faces can set its gap. The melt's height is fixed by an assumed volume for each oxide, which the added thickness mostly repeats.", "note": "This is one small glass. Its step scatters from glass to glass by 0.6 to 1.2 V, depending on the layer, so only the mean of many is a prediction. A state's shares are as the DFT code divides it among the atoms, and another division would give other shares.", "zero_of_the_shifts": "The blank only adds HfO₂ to HfO₂, which should shift nothing, yet its vacuum step lies 0.26 ± 0.05 V from that of the stack with no layer, for an unknown cause. So the zero of these shifts is unsure by about that much, and those from the blank were mostly more negative than the measured ones.", "threshold_shift_of_all_cells_V": {"mean": 0.125, "standard_error": 0.074, "cells": 128, "mean_from_the_stack_with_no_layer": 0.389}, "r2SCAN": {"vacuum_step_hafnia_less_silica_eV": -1.002, "slab_gap_eV": 3.885, "highest_filled_state_shares": {"O": 0.94, "Si": 0.01, "Hf": 0.03, "Be": 0.02, "Ti": 0.0}, "lowest_empty_state_shares": {"O": 0.22, "Si": 0.01, "Hf": 0.1, "Be": 0.01, "Ti": 0.66}, "threshold_shift_V": -0.625, "largest_force_left_eV_per_angstrom": 0.089, "dopants": {"Be": {"effective_coordination_number": 3.12, "oxygen_bond_angstrom": 1.562, "share_of_its_oxygens_on_Si": 0.12, "share_of_its_oxygens_on_Hf": 0.88}, "Ti": {"effective_coordination_number": 3.86, "oxygen_bond_angstrom": 1.815, "share_of_its_oxygens_on_Si": 0.25, "share_of_its_oxygens_on_Hf": 0.75}}, "Si_O_Si_bridges": 44, "oxygens_on_one_Si": 8, "O_O_bonds": 0}, "structure_from_the_learned_potentials": {"cell_angstrom": [10.5, 10.5, 28.0], "elements": "O O O Si O Si Si Si O O O O O O Si O Si Si O O O O O O Si O Si O O Si Si Si O Si O O O Si Si O O O O O O O O Si O O O Si O Si O O O O O O Si O Si O Si O Si O Si O Si O O O O O O O Hf O O O O O O Hf Hf Hf O Hf O Hf O O Hf O O O O O O O O O O Hf O O Hf O O O O Hf O Hf Hf O O O O Hf O Hf O O Hf O O O Hf Hf O O Hf Hf Hf Hf O Hf Hf O O Hf O O O O Be O Be O O Ti Be Be O O Ti Be Be O", "tags": "101000111111111001111000110001010101111100111011101011100000001001110000112112112122122211111222121211211222112211112222212112211111212222212221111111111111111111", "positions_angstrom": [[5.697, 9.741, 9.892], [4.009, 0.845, 5.775], [1.471, 1.726, 12.048], [4.506, 9.771, 5.89], [3.148, 3.468, 6.242], [2.521, 4.906, 6.838], [3.056, 5.11, 9.794], [9.194, 2.951, 9.237], [5.125, 9.586, 12.669], [10.362, 6.242, 11.959], [0.818, 1.869, 16.566], [10.352, 9.999, 11.705], [1.498, 5.227, 10.209], [4.707, 0.647, 15.455], [6.691, 3.734, 10.867], [4.399, 2.02, 8.135], [7.486, 9.611, 6.081], [4.32, 2.323, 9.707], [3.864, 1.476, 13.079], [3.544, 1.096, 10.417], [7.518, 9.955, 11.684], [7.993, 0.663, 5.94], [10.472, 0.589, 6.324], [8.596, 8.468, 5.667], [6.064, 9.247, 11.42], [6.139, 7.608, 11.357], [9.773, 7.464, 6.223], [3.448, 8.718, 5.178], [9.188, 4.302, 8.352], [2.876, 1.033, 11.86], [3.411, 1.947, 6.837], [10.204, 7.249, 13.188], [0.634, 7.739, 5.333], [0.052, 2.346, 11.64], [2.069, 1.305, 7.496], [2.56, 9.917, 12.093], [0.1, 3.846, 12.184], [8.923, 9.199, 11.567], [1.01, 5.118, 11.777], [8.155, 3.309, 10.388], [2.666, 6.396, 6.13], [0.243, 10.16, 8.72], [9.046, 8.538, 10.066], [3.513, 3.62, 10.216], [9.241, 1.69, 12.327], [9.349, 5.873, 6.15], [5.795, 2.515, 10.299], [1.2, 9.074, 11.719], [1.148, 8.315, 10.257], [8.902, 1.745, 8.218], [6.31, 5.186, 10.28], [9.834, 4.478, 6.864], [3.967, 6.267, 10.464], [0.46, 5.892, 15.797], [0.013, 2.441, 10.02], [1.863, 9.152, 7.019], [10.144, 7.732, 7.8], [6.03, 9.548, 5.308], [9.42, 3.087, 6.058], [0.948, 4.583, 7.012], [9.185, 1.55, 6.618], [3.348, 5.159, 8.196], [5.537, 6.612, 10.232], [7.209, 9.273, 7.644], [2.166, 7.961, 5.904], [6.755, 3.661, 12.492], [10.404, 8.624, 9.165], [8.922, 8.147, 12.806], [1.078, 0.036, 7.38], [4.611, 9.432, 7.487], [5.838, 8.989, 8.442], [5.655, 7.423, 8.83], [10.069, 6.632, 14.649], [3.574, 9.899, 17.935], [1.665, 4.279, 22.769], [9.807, 5.005, 16.665], [5.579, 7.856, 19.132], [4.104, 0.77, 22.819], [8.298, 3.734, 16.481], [7.214, 3.846, 18.26], [1.7, 2.532, 20.812], [6.698, 1.685, 14.337], [1.664, 0.779, 22.766], [6.917, 7.773, 22.77], [0.708, 0.687, 19.106], [5.542, 4.273, 21.296], [0.293, 4.275, 21.294], [8.21, 6.022, 22.394], [3.098, 1.924, 17.991], [9.987, 6.262, 18.477], [8.904, 3.217, 14.667], [4.532, 8.16, 17.23], [4.92, 4.378, 19.239], [4.107, 4.272, 22.82], [5.541, 0.771, 21.297], [9.354, 0.775, 22.822], [7.019, 1.704, 16.91], [1.702, 9.523, 20.812], [8.739, 0.259, 15.563], [9.357, 4.274, 22.819], [1.083, 8.15, 13.055], [0.364, 7.886, 19.273], [9.673, 2.526, 21.004], [2.006, 0.215, 14.79], [6.075, 9.535, 17.217], [8.208, 9.522, 22.395], [9.678, 9.527, 21.006], [4.425, 2.522, 21.006], [7.662, 1.94, 18.89], [0.199, 4.384, 19.216], [6.952, 6.024, 20.81], [9.676, 6.024, 21.0], [2.927, 2.696, 15.41], [4.815, 0.948, 17.5], [4.479, 6.012, 17.216], [9.886, 0.476, 17.079], [8.207, 2.524, 22.396], [4.426, 9.521, 21.004], [6.953, 9.518, 20.813], [6.916, 4.276, 22.766], [1.666, 7.772, 22.763], [4.733, 2.64, 14.579], [1.702, 6.02, 20.807], [3.379, 5.627, 18.927], [0.854, 9.559, 16.933], [4.427, 6.021, 21.003], [0.29, 0.777, 21.296], [8.508, 0.057, 18.582], [2.427, 4.25, 17.869], [1.749, 5.214, 15.217], [1.793, 9.28, 18.729], [1.164, 2.645, 18.473], [9.358, 7.772, 22.816], [5.874, 0.919, 19.203], [0.293, 7.773, 21.291], [5.545, 7.771, 21.296], [2.957, 6.021, 22.392], [2.956, 2.523, 22.395], [4.106, 7.771, 22.82], [7.253, 8.902, 18.714], [2.958, 9.52, 22.394], [6.95, 2.522, 20.813], [6.913, 0.772, 22.766], [3.844, 9.934, 14.159], [2.322, 5.18, 12.661], [6.899, 4.93, 15.737], [4.322, 4.681, 14.356], [4.925, 3.195, 16.776], [1.857, 9.517, 15.768], [2.967, 7.577, 18.6], [5.681, 3.961, 17.99], [5.463, 7.486, 15.401], [9.404, 2.424, 17.898], [7.994, 2.536, 13.338], [2.726, 4.995, 14.088], [7.394, 0.94, 15.594], [3.159, 8.66, 15.588], [8.351, 7.344, 18.261], [5.323, 5.76, 15.562], [3.305, 3.188, 16.964], [1.854, 1.609, 15.467], [0.759, 6.85, 17.055]]}, "structure_after_r2SCAN": {"cell_angstrom": [10.5, 10.5, 28.0], "elements": "O O O Si O Si Si Si O O O O O O Si O Si Si O O O O O O Si O Si O O Si Si Si O Si O O O Si Si O O O O O O O O Si O O O Si O Si O O O O O O Si O Si O Si O Si O Si O Si O O O O O O O Hf O O O O O O Hf Hf Hf O Hf O Hf O O Hf O O O O O O O O O O Hf O O Hf O O O O Hf O Hf Hf O O O O Hf O Hf O O Hf O O O Hf Hf O O Hf Hf Hf Hf O Hf Hf O O Hf O O O O Be O Be O O Ti Be Be O O Ti Be Be O", "tags": "101000111111111001111000110001010101111100111011101011100000001001110000112112112122122211111222121211211222112211112222212112211111212222212221111111111111111111", "positions_angstrom": [[5.718, 9.739, 9.889], [4.009, 0.845, 5.775], [1.504, 1.706, 12.036], [4.506, 9.771, 5.89], [3.148, 3.468, 6.242], [2.521, 4.906, 6.838], [3.066, 5.109, 9.794], [9.209, 2.948, 9.237], [5.137, 9.545, 12.651], [10.347, 6.227, 11.963], [0.832, 1.746, 16.547], [10.373, 9.978, 11.685], [1.507, 5.256, 10.194], [4.744, 0.545, 15.428], [6.712, 3.741, 10.861], [4.399, 2.02, 8.135], [7.486, 9.611, 6.081], [4.324, 2.324, 9.708], [3.892, 1.425, 13.078], [3.579, 1.084, 10.419], [7.537, 9.95, 11.682], [7.993, 0.663, 5.94], [10.472, 0.589, 6.324], [8.596, 8.468, 5.667], [6.089, 9.234, 11.411], [6.181, 7.597, 11.344], [9.773, 7.464, 6.223], [3.448, 8.718, 5.178], [9.188, 4.302, 8.352], [2.906, 0.999, 11.859], [3.411, 1.947, 6.837], [10.22, 7.24, 13.193], [0.634, 7.739, 5.333], [0.093, 2.339, 11.626], [2.069, 1.305, 7.496], [2.58, 9.885, 12.059], [0.146, 3.839, 12.16], [8.938, 9.187, 11.571], [1.022, 5.133, 11.759], [8.176, 3.292, 10.398], [2.666, 6.396, 6.13], [0.243, 10.16, 8.72], [9.051, 8.524, 10.07], [3.496, 3.611, 10.21], [9.29, 1.67, 12.31], [9.349, 5.873, 6.15], [5.801, 2.536, 10.288], [1.216, 9.051, 11.696], [1.162, 8.301, 10.23], [8.902, 1.745, 8.218], [6.353, 5.19, 10.255], [9.834, 4.478, 6.864], [3.999, 6.247, 10.469], [0.448, 5.791, 15.777], [0.039, 2.443, 10.003], [1.863, 9.152, 7.019], [10.144, 7.732, 7.8], [6.03, 9.548, 5.308], [9.42, 3.087, 6.058], [0.948, 4.583, 7.012], [9.185, 1.55, 6.618], [3.348, 5.159, 8.196], [5.564, 6.605, 10.225], [7.209, 9.273, 7.644], [2.166, 7.961, 5.904], [6.765, 3.666, 12.486], [10.404, 8.622, 9.165], [8.94, 8.147, 12.818], [1.078, 0.036, 7.38], [4.611, 9.432, 7.487], [5.838, 8.989, 8.442], [5.655, 7.423, 8.83], [10.106, 6.64, 14.662], [3.579, 9.778, 17.9], [1.686, 4.126, 22.75], [9.752, 4.939, 16.624], [5.607, 7.718, 19.115], [4.125, 0.616, 22.799], [8.302, 3.602, 16.429], [7.225, 3.727, 18.211], [1.722, 2.379, 20.793], [6.726, 1.668, 14.333], [1.685, 0.626, 22.746], [6.938, 7.62, 22.75], [0.718, 0.546, 19.074], [5.563, 4.12, 21.276], [0.315, 4.122, 21.274], [8.231, 5.869, 22.374], [3.108, 1.801, 17.962], [9.996, 6.125, 18.465], [8.95, 3.204, 14.592], [4.552, 8.041, 17.214], [4.94, 4.244, 19.214], [4.128, 4.118, 22.8], [5.563, 0.618, 21.277], [9.376, 0.621, 22.802], [6.98, 1.56, 16.902], [1.724, 9.37, 20.792], [8.753, 0.234, 15.528], [9.379, 4.12, 22.8], [1.101, 8.128, 13.03], [0.4, 7.731, 19.255], [9.694, 2.373, 20.984], [2.019, 0.111, 14.779], [6.091, 9.396, 17.194], [8.229, 9.368, 22.375], [9.699, 9.374, 20.986], [4.446, 2.368, 20.986], [7.67, 1.819, 18.857], [0.2, 4.239, 19.189], [6.973, 5.871, 20.791], [9.697, 5.871, 20.981], [2.943, 2.574, 15.413], [4.833, 0.824, 17.479], [4.518, 5.883, 17.188], [9.904, 0.352, 17.047], [8.228, 2.37, 22.377], [4.448, 9.367, 20.984], [6.974, 9.365, 20.793], [6.938, 4.122, 22.747], [1.687, 7.619, 22.744], [4.748, 2.571, 14.596], [1.724, 5.867, 20.788], [3.406, 5.503, 18.904], [0.864, 9.425, 16.901], [4.448, 5.868, 20.984], [0.312, 0.624, 21.276], [8.52, -0.058, 18.555], [2.451, 4.128, 17.86], [1.677, 5.032, 15.168], [1.805, 9.14, 18.7], [1.187, 2.511, 18.452], [9.379, 7.619, 22.796], [5.888, 0.769, 19.186], [0.315, 7.62, 21.272], [5.566, 7.618, 21.277], [2.979, 5.868, 22.372], [2.978, 2.37, 22.375], [4.128, 7.618, 22.8], [7.263, 8.791, 18.701], [2.979, 9.367, 22.374], [6.971, 2.369, 20.794], [6.935, 0.619, 22.747], [3.852, 9.846, 14.149], [2.338, 5.226, 12.636], [6.872, 4.766, 15.674], [4.282, 4.59, 14.338], [4.935, 3.085, 16.767], [1.877, 9.401, 15.746], [2.997, 7.449, 18.577], [5.696, 3.872, 17.948], [5.486, 7.393, 15.376], [9.397, 2.304, 17.84], [8.011, 2.51, 13.298], [2.702, 4.925, 14.062], [7.375, 0.852, 15.568], [3.177, 8.553, 15.568], [8.38, 7.248, 18.262], [5.328, 5.666, 15.515], [3.323, 3.062, 16.957], [1.866, 1.5, 15.452], [0.812, 6.684, 17.064]]}, "run_times": ["melt and quench of 2 cells with the learned potential PET-MAD, 64 runs (162 atoms): 3,351 to 7,059 s each on 4 vCPUs (AMD EPYC).", "r²SCAN relaxation, 128 runs (162 atoms): 124 to 1,234 s each on 16 vCPUs (AMD EPYC, Intel Xeon).", "HSE06 single point, 4 runs (162 atoms): 381 to 1,154 s each on 16 vCPUs (AMD EPYC, Intel Xeon)."]}